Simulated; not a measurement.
{"formula": "PrFe(CN)6·4H2O", "space_group": "Cmcm", "property": "Bader charges", "method": {"name": "r²SCAN+rVV10, with Bader's analysis of the density", "program": "our DFT code", "known_error": "In our tests on ten compounds of lanthanides with 4f in the core, our DFT code's charge on the lanthanide was 0.03 to 0.08 e higher than VASP's, and no other element's differed by more."}, "notes": ["Sites are numbered by element in the order of the structure's list, and are given only where an element's atoms differ by 0.05 e or more.", "A Bader charge is not an oxidation state: in a salt it's usually smaller, and in an alloy it also counts how the atoms share the space.", "Our own script averages the atoms' charges, and gives any maximum of the density on a bond between two like atoms of a non-metal or metalloid to those atoms.", "The remaining notes are on the crystal's structure and ground state.", "Pr is calculated as trivalent, with its 4f electrons held in the core, so their moment and levels are left out. Its PAW file is pslibrary's, regenerated with an added f projector that was set by agreement with VASP.", "Pr's filled 4f level can really lie above the anions' bands, and narrow the gap greatly.", "Without a U, the gap in r²SCAN+rVV10 of a compound with moments on an open d shell can be several times too narrow.", "r²SCAN+rVV10 can choose the wrong magnetic order, or give one to a crystal that really has none."], "caution": "The crystal's structure or ground state is in some doubt; see the notes after the results.", "values": {"mean_charges_e": {"Pr": 2.38, "Fe": 1.22, "C": 0.88, "O": -1.25, "N": -1.49, "H": 0.63}, "charges_of_unlike_sites_e": {"O1": -1.22, "O2": -1.28}, "mean_basin_volumes_Å3": {"Pr": 17.0, "Fe": 7.7, "C": 10.9, "O": 19.7, "N": 20.9, "H": 2.2}}, "structure": {"cell": {"a": 7.508, "b": 12.775, "c": 13.543}, "sites": [["Pr", "4c", 0, 0.3199, 0.25], ["Fe", "4a", 0, 0, 0], ["C", "8f", 0, 0.1381, 0.051], ["C", "16h", 0.1831, 0.0437, 0.5877], ["O", "8f", 0, 0.3488, 0.6032], ["O", "8g", 0.2403, 0.7035, 0.25], ["N", "8f", 0, 0.2229, 0.0826], ["N", "16h", 0.2019, 0.4287, 0.1388], ["H", "8f", 0, 0.3159, 0.5384], ["H", "8f", 0, 0.4236, 0.5923], ["H", "16h", 0.1683, 0.3139, 0.692]], "relaxed_in": "r²SCAN+rVV10", "starting_structure": "a measured one from the Crystallography Open Database"}, "ground_state": {"method": "r²SCAN+rVV10", "program": "our DFT code", "energy_above_hull_meV_per_atom": 259, "magnetic_order_without_4f_moments": "antiferromagnetic", "kind_of_order_is_decided_in_this_method": false}, "notes_on_the_results": {"notes": ["The basins leave out 4% of the cell, where the density is under 0.001 electrons per bohr³.", "The remaining notes are on the crystal's structure and ground state.", "The magnetic order is undecided, since the lowest states are too close to rank with confidence.", "The gap depends on the order: in r²SCAN+rVV10 and on the same k-points, another state, with a net moment of 1.0 μB per formula unit, has a gap that is 0.10 eV narrower."]}, "run_times": {"this_property": ["Our DFT code, r²SCAN+rVV10 single point with Bader charges (52 atoms, 75 k-points, spin-polarised): 2.1 min on 16 vCPUs (AMD EPYC)."]}}